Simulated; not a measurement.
{"formula": "Y2SnS4", "space_group": "Fd-3m", "property": "band gap under pressure", "method": {"name": "r²SCAN+rVV10, from cells of slightly less and more volume with the shape and atoms relaxed, at 0 K", "program": "dft", "known_error": "In our tests of r²SCAN on nine mostly stiff crystals without moments, the gap's dE/d ln V was on average 1.0 eV from the measured one and its dE/dP 7 meV per GPa, though a soft crystal's error per GPa can be many times that."}, "notes": ["The slopes leave out spin–orbit coupling, which can change them.", "The remaining notes are on the crystal's structure and ground state.", "The gap in r²SCAN+rVV10 is typically 20 to 30% too narrow, by our tests."], "structure": {"origin_choice": 2, "cell": {"a": 11.499}, "sites": [["Y", "16c", 0, 0, 0], ["Sn", "8b", 0.375, 0.375, 0.375], ["S", "32e", 0.2379, 0.2379, 0.2379]], "relaxed_in": "r²SCAN+rVV10", "starting_structure": "a calculated one from the Alexandria database"}, "values": {"gap_slope_with_pressure_meV_per_GPa": -99.8, "gap_slope_with_log_volume_eV": 5.85, "least_direct_gap_slope_with_log_volume_eV": 4.1, "hydrostatic_bulk_modulus_GPa": 58.6}, "ground_state": {"method": "r²SCAN+rVV10", "program": "dft", "energy_above_hull_meV_per_atom": 93, "band_gap_eV": 1.47, "band_gap_with_spin_orbit_eV": 1.47, "magnetic_order": "none"}, "notes_on_the_results": {"notes": ["With 2% less and more volume (steps of 0.02 in ln V), and the shape and atoms relaxed, the pressure changes by +1.22 and −1.13 GPa, which is a bulk modulus of 58.6 GPa.", "The r²SCAN+rVV10 gap changes by −119 meV when squeezed and by +115 meV when stretched, so dE/d ln V is 5.85 eV and dE/dP is −99.8 meV per GPa.", "The least direct gap changes by −84 meV when squeezed and by +79 meV when stretched, so its dE/d ln V is 4.10 eV and its dE/dP is −69.8 meV per GPa."]}, "run_times": {"this_property": ["r²SCAN+rVV10 relaxation in a fixed cell, 3 runs (14 atoms, 5×5×5 k-mesh): from 5 s (1 step) to 10 s (3 steps) on 16 vCPUs, summing to 23 s.", "r²SCAN+rVV10 single point with band energies, 3 runs (14 atoms, 3×3×3 k-mesh, bands at 10 k-points): 6 s each on 4 vCPUs (AMD EPYC), summing to 18 s.", "Together these used 7.3 vCPU-minutes."]}}